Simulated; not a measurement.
{"formula": "CsCdAsSe3", "space_group": "P2_1/c", "property": "band gap", "method": {"name": "HSE06, without phonons or spin–orbit coupling, but for the values that name the coupling", "program": "dft", "known_error": "In our tests on 150 semiconductors to which it gave 1 to 4 eV, HSE06 missed the measured gap by 0.3 eV on average, and was up to about 1 eV too narrow in ionic ones."}, "notes": ["In our tests on 16 gaps under 4 eV, HSE06 with the coupling was 0.2 eV narrower than measured on average, and it can be 1 eV narrower in an ionic crystal."], "values": {"band_gap_eV": 2.83, "gap_type": "direct", "valence_top_at": "Γ", "conduction_bottom_at": "Γ", "least_direct_gap_eV": 2.83, "band_gap_with_spin_orbit_eV": 2.76}, "structure": {"cell": {"a": 10.377, "b": 6.886, "c": 14.674, "beta": 132.18}, "sites": [["Cs", "4e", 0.1169, 0.207, 0.1818], ["Cd", "4e", 0.4818, 0.1714, 0.1425], ["As", "4e", 0.4027, 0.6441, 0.0321], ["Se", "4e", 0.2085, 0.1148, 0.4719], ["Se", "4e", 0.2535, 0.6848, 0.3446], ["Se", "4e", 0.3387, 0.6533, 0.6341]], "relaxed_in": "r²SCAN+rVV10", "starting_structure": "a measured one from the Crystallography Open Database"}, "ground_state": {"method": "r²SCAN+rVV10", "program": "dft", "energy_above_hull_meV_per_atom": 0, "band_gap_eV": 2.33, "magnetic_order": "none"}, "notes_on_the_results": {"notes": ["The gap with spin–orbit coupling is HSE06's, less the 0.07 eV that the coupling takes from the gap in r²SCAN on this structure."]}, "run_times": {"this_property": ["HSE06 single point with band energies (24 atoms, 18 k-points, bands at 9 k-points): 93 s on 32 vCPUs (AMD EPYC).", "r²SCAN single point (24 atoms, 18 k-points): 27 s on 4 vCPUs (AMD EPYC).", "r²SCAN single point (24 atoms, 54 k-points): 19 s on 16 vCPUs (AMD EPYC).", "r²SCAN single point with band energies, 3 runs (24 atoms, 18 k-points): from 23 s (bands at 25 k-points) to 35 s (bands at 58 k-points) on 16 vCPUs (AMD EPYC), summing to 86 s.", "r²SCAN+SOC single point with band energies (24 atoms, 18 k-points, with a search for the band edges over many further k-points): 44 s on 16 vCPUs (AMD EPYC).", "Together these used 91 vCPU-minutes.", "Of these, the runs added for a study of the band edges with spin–orbit coupling (methods run: r²SCAN, r²SCAN+SOC) used 42 vCPU-minutes.", "A calculation may also rest on runs that weren't added for it."]}}